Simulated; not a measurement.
{"formula": "KPb2OsO6", "space_group": "P2_1/c", "property": "relaxed structure and formation energy", "method": {"name": "r²SCAN", "program": "dft", "known_error": "On oxides and halides in our tests, it missed measured formation enthalpies by 0.07 eV per atom and volumes by 1% on average. Its competing phases and elements may have used any of our builds. Put on one zero, their energies agreed within 0.13 meV per atom in nine of ten, but about one magnetic run in fifty ended in another state."}, "notes": ["A learned potential took the relaxation's first steps, and DFT finished it. No distortion of lower symmetry was looked for, except any that an order of spins or orbitals brings, so the crystal may be unstable against one.", "The values with spin–orbit coupling rest on a further run, with no atom moved and the spins started along c. All the others leave it out. In our tests on four compounds of Pb, formation energies lay 0.12 eV per atom below measured enthalpies on average without the coupling, and 0.03 below with it.", "The hull is built from a list of measured and predicted phases of these elements, in the same method. Most of those were relaxed by a learned potential and then loosely by DFT, which in a few left the potential's cell as it was.", "In our tests the cohesive energies of 22 transition metals missed by 0.4 eV per atom on average, and a compound carries its elements' errors in proportion.", "Without spin–orbit coupling, which lowers free atoms of Tl, Pb, Bi and Po, the cohesive energy is too high.", "The states at the Fermi level are averaged over about 0.1 eV.", "A label such as O1 counts that element's sites, in the structure's order.", "The formation energy is relative to bcc K, fcc Pb, hcp Os and O₂ molecules.", "Our list of phases has no other structure of this formula, so none was compared.", "Without a U, r²SCAN can turn an insulating oxide or halide with moments into a metal.", "The magnetic orders were compared without spin–orbit coupling, which is strong on Os, and can change which is lowest.", "r²SCAN can give a metal moments that are too large, or that the real one lacks, and can choose the wrong order."], "caution": "Some of these results are doubtful; see the notes after them.", "structure": {"cell": {"a": 5.657, "b": 6.564, "c": 9.994, "beta": 123.26}, "sites": [["K", "2a", 0, 0, 0], ["Pb", "4e", 0.2177, 0.0393, 0.7216], ["Os", "2d", 0.5, 0, 0.5], ["O", "4e", 0.1876, 0.1458, 0.4845], ["O", "4e", 0.2485, 0.7123, 0.8908], ["O", "4e", 0.418, 0.1095, 0.3032]], "relaxed_in": "r²SCAN", "before_relaxation": {"source": "a calculated one from the Alexandria database", "space_group": "P2_1/c", "cell": {"a": 5.763, "b": 6.559, "c": 10.258, "beta": 123.31}, "sites": [["K", "2a", 0, 0, 0], ["Pb", "4e", 0.2147, 0.0325, 0.7178], ["Os", "2d", 0.5, 0, 0.5], ["O", "4e", 0.192, 0.1485, 0.4857], ["O", "4e", 0.2431, 0.7119, 0.8856], ["O", "4e", 0.4247, 0.1171, 0.3088]]}}, "values": {"formation_energy_eV_per_atom": -1.325, "energy_above_hull_meV_per_atom": 16, "cohesive_energy_eV_per_atom": 4.49, "band_gap_eV": 0.0, "states_at_fermi_level_per_eV_per_atom": 0.17, "unenhanced_sommerfeld_coefficient_mJ_per_K2_per_mol_of_atoms": 0.4, "density_g_per_cm3": 7.92, "volume_Å3_per_atom": 15.51, "magnetic_order": "ferromagnetic", "kind_of_order_is_decided_in_this_method": false, "net_moment_μB_per_formula_unit": 1.0, "formation_energy_with_spin_orbit_eV_per_atom": -1.269, "band_gap_with_spin_orbit_eV": 0.0, "states_at_fermi_level_with_spin_orbit_per_eV_per_atom": 0.18, "dimensions_of_bonding": 3, "is_polar": false, "nearest_neighbours_Å": {"Os–O": 1.86, "Pb–O": 2.38, "K–O": 2.6}, "neighbours": {"K": "6 O (2 at 2.60, 2 at 2.73 and 2 at 2.90 Å)", "Pb": "6 O at 2.38 to 2.68 Å", "Os": "6 O (2 at 1.86, 2 at 1.90 and 2 at 1.94 Å) [OsO₆ octahedron]", "O1": "1 Os at 1.94 Å, 2 Pb at 2.38 and 2.41 Å and 1 K at 2.60 Å", "O2": "1 Os at 1.86 Å, 2 Pb at 2.50 and 2.68 Å and 1 K at 2.90 Å", "O3": "1 Os at 1.90 Å, 2 Pb at 2.41 and 2.50 Å and 1 K at 2.73 Å"}, "shortest_distances_of_other_pairs_Å": {"Pb–Os": 3.38, "K–Pb": 3.55, "Pb–Pb": 3.74}, "lowest_mixture_of_other_formulas": [{"formula": "KOsO4", "space_group": "I4_1/a", "share_of_atoms": 0.6, "formation_energy_eV_per_atom": -1.404, "structure_is_by_analogy": true}, {"formula": "PbO", "space_group": "P4/nmm", "share_of_atoms": 0.4, "formation_energy_eV_per_atom": -1.248, "structure_is_from": "the Materials Project"}], "energy_above_that_mixture_meV_per_atom": 16}, "notes_on_the_results": {"notes": ["Through its 6 O, Pb shares edges with 1 Pb and 2 Os, and corners with 4 Pb (Pb–O–Pb 113 to 127°) and 2 Os. Through its 6 O, Os shares edges with 4 Pb, and corners with 4 Pb. That count leaves out K.", "The magnetic order is undecided, since the lowest states are too close to rank with confidence.", "It has no gap, as the valence and conduction bands overlap, by at least 0.64 eV.", "With spin–orbit coupling it has no gap, as the valence and conduction bands, of both spins together, overlap by at least 0.60 eV. Without it there is none, as they overlap by at least 0.64 eV. The two overlaps come from different k-points, so a change in them needn't all be the coupling's."]}, "run_times": {"relaxation_and_ground_state": ["The learned potential PET-MAD, first guess at the structure, which DFT may not use (20 atoms): 19 s on 4 vCPUs (AMD EPYC).", "r²SCAN single point, 2 runs (20 atoms): 17 s (60 k-points, light settings) and 34 s (36 k-points, spin-polarised) on 4 vCPUs (Intel Xeon).", "r²SCAN single point, 22 runs (spin-polarised): from 7 s (20 atoms, 60 k-points, light settings) to 4.1 min (80 atoms, 72 k-points) on 16 vCPUs, summing to 19 min.", "r²SCAN relaxation, 6 runs (spin-polarised): from 55 s (20 atoms, 120 k-points, 8 steps) to 10 min (40 atoms, 72 k-points, 11 steps) on 16 vCPUs (Intel Xeon), summing to 29 min.", "r²SCAN single point with band energies, 3 runs (20 atoms, 288 k-points, spin-polarised): from 69 s (bands at 15 k-points) to 85 s (bands at 31 k-points) on 16 vCPUs (Intel Xeon), summing to 3.9 min.", "r²SCAN single point with density of states (20 atoms, 60 k-points, 480-point k-mesh for the density of states, spin-polarised): 45 s on 16 vCPUs (Intel Xeon).", "r²SCAN+SOC single point with density of states (20 atoms, 60 k-points, 480-point k-mesh for the density of states): 2.3 min on 16 vCPUs (Intel Xeon).", "r²SCAN+SOC single point with band energies (20 atoms, 60 k-points, bands at 18 k-points): 89 s on 16 vCPUs (Intel Xeon).", "Together these used 15 vCPU-hours."]}}